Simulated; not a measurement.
{"formula": "Ca2ZnSb2", "space_group": "Pnma", "property": "Mössbauer parameters", "of": {"nucleus": "121Sb"}, "method": {"name": "r²SCAN+rVV10", "program": "dft", "known_error": "In our tests its isomer shifts missed 16 measured ones by 0.5 mm/s on average, and its quadrupole couplings missed 83 measured ones of various elements, three of them Sb's, by 10% in the median."}, "notes": ["The parameters are for atoms at rest. Velocities are for the γ ray of 37.13 keV. The coupling is eQVzz, for the ground level's tabulated quadrupole moment Q of −543 mb (Stone, IAEA, INDC(NDS)-0833, 2021). A site's number counts its element's sites in the structure's order.", "The isomer shift is against InSb, from the density at the nucleus by a straight line that is fitted to the measured shifts of 16 sites. In our tests that line put InSb itself at +0.47 mm/s, and not at zero. How well it ranks similar crystals hasn't been tested.", "Spin–orbit coupling is left out, which can move the gradients at and beside Sb. In our tests it moved some heavy elements' by next to nothing, and Bi's in Bi₂Se₃ by over half.", "Where the asymmetry is near 1, the signs and Vzz's axis say little.", "The remaining notes are on the crystal's structure and ground state.", "With spin–orbit coupling a gap in r²SCAN+rVV10 is usually too narrow, so it needn't be nearer the real one than the gap without."], "caution": "The crystal's structure or ground state is in some doubt; see the notes after the results.", "structure": {"cell": {"a": 7.188, "b": 4.522, "c": 17.019}, "sites": [["Ca", "4c", 0.019, 0.25, 0.232], ["Ca", "4c", 0.2275, 0.25, 0.4513], ["Zn", "4c", 0.1419, 0.25, 0.6582], ["Sb", "4c", 0.2605, 0.25, 0.8178], ["Sb", "4c", 0.2608, 0.25, 0.0813]], "relaxed_in": "r²SCAN+rVV10", "starting_structure": "a guess, made by putting other elements into another crystal's structure, and relaxing or resizing it with learned potentials"}, "values": {"sites": {"Sb1": {"isomer_shift_mm_per_s": 1.23, "quadrupole_coupling_mm_per_s": -6.85, "Vzz_1e21_V_per_m2": 15.6, "asymmetry": 0.82, "Vzz_axis": "at 42° to its shortest bond (to Zn)"}, "Sb2": {"isomer_shift_mm_per_s": 1.24, "quadrupole_coupling_mm_per_s": 6.76, "Vzz_1e21_V_per_m2": -15.4, "asymmetry": 0.38, "Vzz_axis": "at 83° to its shortest bond (to Zn)"}}, "mean_isomer_shift_mm_per_s": 1.23}, "ground_state": {"method": "r²SCAN+rVV10", "program": "dft", "energy_above_hull_meV_per_atom": 0, "magnetic_order": "none"}, "notes_on_the_results": {"notes": ["By Löwdin's projections, Sb1's valence shell holds 1.60 s and 4.29 p electrons, of which the p orbital along the axis of Vzz holds 1.38 electrons, and the two across it 1.46 each on average; Sb2's valence shell holds 1.66 s and 4.37 p electrons, of which the p orbital along the axis of Vzz holds 1.52 electrons, and the two across it 1.43 each on average. These counts move charge from anions to cations, so they compare only between sites with like neighbours, and to about 0.03 electron. In our tests an imbalance of under 0.2 electron followed the gradient poorly. In a few test crystals an s electron was worth about −19 mm/s of shift, and a p electron +1.", "The remaining notes are on the crystal's structure and ground state.", "In r²SCAN+rVV10, a gap as narrow as this crystal's is often half the real one, or less."]}, "run_times": {"this_property": ["r²SCAN+rVV10 single point with electric field gradients (20 atoms, 80 k-points): 18 s on 16 vCPUs (AMD EPYC).", "r²SCAN+rVV10 single point (20 atoms, 80 k-points): 25 s on 16 vCPUs (AMD EPYC).", "Together these used 11 vCPU-minutes."]}}